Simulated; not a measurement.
{"formula": "Tl2BeSnTe4", "space_group": "I-42m", "property": "electric field gradients and quadrupole couplings", "method": {"name": "r²SCAN+rVV10", "program": "dft", "known_error": "In our tests on 74 crystals, 83 quadrupole couplings of various elements lay typically 10% from the measured ones, and within 25% four times in five, though small ones can be far off."}, "notes": ["The gradients are for atoms at rest. Vzz is the tensor's principal value of largest size. A coupling is the size of eQVzz/h, for the isotope's tabulated quadrupole moment Q (Stone, IAEA, INDC(NDS)-0833, 2021).", "Spin–orbit coupling is left out, which can move the gradients at and beside Tl, Sn and Te. In our tests it moved some heavy elements' by next to nothing, and Bi's in Bi₂Se₃ by over half.", "We haven't compared a gradient at Tl with measurement, so the known error doesn't cover it.", "The remaining notes are on the crystal's structure and ground state.", "Without spin–orbit coupling, a narrow gap in r²SCAN+rVV10 of a compound of Sb, Te, Hg or Tl can be too wide as well as too narrow.", "With spin–orbit coupling a gap in r²SCAN+rVV10 is usually too narrow, so it needn't be nearer the real one than the gap without."], "structure": {"cell": {"a": 8.495, "c": 6.807}, "sites": [["Tl", "4c", 0, 0.5, 0], ["Be", "2a", 0, 0, 0], ["Sn", "2b", 0, 0, 0.5], ["Te", "8i", 0.1677, 0.1677, 0.222]], "relaxed_in": "r²SCAN+rVV10", "starting_structure": "a calculated one, made by putting other elements into a structure from the Materials Project or the Crystallography Open Database and relaxing it with the learned potential PET-OMat"}, "values": {"sites": {"Tl": {"Vzz_1e21_V_per_m2": -4.96, "asymmetry": 0.04}, "Be": {"Vzz_1e21_V_per_m2": 0.025, "asymmetry": 0.0, "Vzz_axis": "along c", "isotope": "9Be", "quadrupole_coupling_size_MHz": 0.032, "highest_NQR_line_MHz": 0.016}, "Sn": {"Vzz_1e21_V_per_m2": -1.19, "asymmetry": 0.0}, "Te": {"Vzz_1e21_V_per_m2": 42.1, "asymmetry": 0.21}}}, "ground_state": {"method": "r²SCAN+rVV10", "program": "dft", "energy_above_hull_meV_per_atom": 28, "magnetic_order": "none"}, "run_times": {"this_property": ["r²SCAN+rVV10 single point with electric field gradients (8 atoms, 192 k-points): 31 s on 4 vCPUs (Intel Xeon)."]}}